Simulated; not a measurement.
{"formula": "SrMg2Pt", "space_group": "Cmcm", "property": "pair of antisites", "of": {"defect": "Mg and Sr on each other's sites", "charge": 0}, "method": {"name": "r²SCAN supercell, relaxed in a fixed cell", "program": "dft", "known_error": "It wasn't checked against measurement; in our tests larger cells changed it by up to 0.52 eV, and may change it by more where the two atoms aren't neighbours or leave their sites."}, "notes": ["Two nearby atoms of unlike elements, from among Mg, Pt and Sr, were exchanged in a supercell of 48 atoms that repeats every 11.3 Å, and all atoms were relaxed in the fixed cell.", "The values leave out spin–orbit coupling."], "values": {"energy_to_exchange_two_nearby_atoms_eV": 1.46}, "structure": {"cell": {"a": 4.338, "b": 11.295, "c": 8.131}, "sites": [["Sr", "4c", 0, 0.0515, 0.25], ["Mg", "8f", 0, 0.3297, 0.0617], ["Pt", "4c", 0, 0.7691, 0.25]], "relaxed_in": "r²SCAN", "starting_structure": "a calculated one from the Materials Cloud three-dimensional crystals database, as copied in the data set Massive Atomic Diversity"}, "ground_state": {"method": "r²SCAN", "program": "dft", "energy_above_hull_meV_per_atom": 0, "magnetic_order": "none"}, "notes_on_the_results": {"notes": ["The cheapest pair that stays exchanged is Mg–Sr (3.60 Å), whose exchange takes 1.46 eV.", "The mean distance to the atoms that were nearest to each site goes from 2.88 to 3.16 Å with Sr on Mg's site (3 Mg and 3 Pt, which end at 2.94 to 3.36 Å) and from 3.35 to 3.35 Å with Mg on Sr's site (2 Mg and 3 Pt, which end at 2.85 to 3.85 Å). Those atoms are each site's nearest before the swap, and needn't be so afterwards. The distances that shorten by 0.4 Å or more, to under 3.6 Å, are 1 Mg–Sr from 3.98 to 3.54 Å and 1 Mg–Mg from 3.65 to 3.19 Å.", "The final run's finer k-points lowered the swap's energy by 0.10 eV, which is included. A learned potential (PET-OMat) gave DFT its first guesses, and found no other low minimum by pushing the atoms around this pair, leaving aside any in which it goes back. Also relaxed: Mg–Sr (3.65 Å), 0.02 eV higher; Mg–Sr (3.50 Å), 0.27 eV higher; Mg–Pt (2.74 Å), 0.52 eV higher; Mg–Pt (2.77 Å), 0.58 eV higher; Pt–Sr (4.54 Å), 1.54 eV higher. Part of that comparison is only on the relaxation's coarser k-points. Pt–Sr (3.28 Å) and Pt–Sr (3.19 Å) don't count, since on relaxing one of the two atoms goes back to its own site."]}, "run_times": {"this_property": ["The learned potential PET-OMat, relaxations of a supercell with an antisite pair, 2 runs (48 atoms): 44 s (7 defect positions) and 56 s (1 defect position) on 16 vCPUs (AMD EPYC).", "r²SCAN relaxation in a fixed cell, 10 runs (48 atoms, 16 k-points): from 33 s (4 steps) to 1.9 min (17 steps) on 16 vCPUs (AMD EPYC), summing to 10 min.", "r²SCAN single point, 20 runs: from 10 s (8 atoms, 750 k-points) to 3.5 min (48 atoms, 5×5×5 k-mesh) on 16 vCPUs (AMD EPYC), summing to 37 min.", "r²SCAN single point (8 atoms, 96 k-points): 6 s on 4 vCPUs (AMD EPYC).", "Together these used 13 vCPU-hours.", "Its runs, timed or not, include those on the perfect crystal."]}}